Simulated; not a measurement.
{"series": "Guests making the same hops into vacancies of amorphous Cu₅₀Zr₅₀, in which only the guest changes", "guest": "Y", "host": "amorphous Cu₅₀Zr₅₀", "what": "One Y atom on a site of Cu or Zr, hopping into a vacancy of that site's element beside it. A real glass needn't diffuse by vacancies, which can close up, above all when it's warm.", "method": "Plane-wave PAW DFT in our DFT code, in neutral cells at the host's own lattice, with a Gaussian smearing of 0.1 eV and no vibrational terms. r²SCAN relaxed the atoms to about 0.025 eV/Å, and ran climbing-image elastic bands to 0.06, at the one k-point (¼, ¼, ¼) and without the program's default test that a top has only one unstable direction. Its energies are single points with a search for lower electronic states, on a shifted 2×2×2 mesh, with a smooth cutoff centred on 510 eV, and are extrapolated to no smearing. PBEsol and RPBE have the same structures, scaled to the host's volume in that functional, with no relaxation or search of their own, so a very low barrier can come out negative. They start from r²SCAN's state, or for a foreign guest from V to Ni afresh, with a moment on it.", "search": "The learned potential PET-MAD-S 1.6 tried 96 random vacancies, each with up to three of its nearest like atoms. 54 stayed open at both ends of a hop with a barrier, and each took its easiest such hop. r²SCAN ran 12 of them for the host's own atom, and these are among those that it confirmed. So they aren't a fair sample of all its sites, and probably favour that atom over a guest. A guest starts from that atom's band. The potential also relaxed three bowed paths for it, and r²SCAN ran the lowest that went another way, if that was about as low. Other neighbours' hops, and the vacancy's way back round the guest, weren't tried.", "definitions": "The substitution energy is that of exchanging a host atom for the guest, with both elements as reservoirs. It and the binding count from any lower state to which the host relaxed once its atom was put back (host_settled_by_eV). A vacancy's formation energy is against its own element too. The binding is positive where the guest makes the vacancy cheaper to form. The barrier is the path's top over its start. The activation over the host's own atom is the guest's barrier, less that atom's on the same hop and less the binding. An element's reference is its crystal, relaxed in each functional: hexagonal close-packed Y (μB an atom: 0.7 in r²SCAN, though the real metal is no magnet); face-centred cubic Cu; hexagonal close-packed Zr. A rate is (kT/h) exp(−barrier/kT), with that prefactor assumed, for a guest that is already at the start. It ignores the hop back, and so is no rate of diffusion. Neighbours lie within 0.45 Å of the sum of the two covalent radii. Charges and volumes are Bader's, and are null where the program warned of unstable basins at or beside the guest, and for Be, whose charges proved erratic. Moments are Hirshfeld's, and in a host that is otherwise no magnet a small one on the cell alone may be an artefact. atoms_near lists those within 3.6 Å of the guest, by their x, y and z from it in Å. band is at the one k-point, and gives each image's distance of the guest from its start in Å, and its energy in eV. Of the other bands, an unfinished one was usually stopped as too high, so its top is no saddle, and one to no well ends under 0.05 eV below its top. band's_warnings are the program's own codes. estimated_change_at_a_relaxed_volume_eV comes from the pressures and the bulk modulus, and isn't included in any value.", "lab_check": "This missed its check. In 14 cases in glasses of metals alone, changes between guests in the main method's mean activation over the host's own atom were set against those in measured activation energies of diffusion (Hahn et al., 1987; Dörner and Mehrer, 1991; Sharma et al., 1994; Faupel et al., 2003). They were off by a mean of 0.28 eV, or 99% of their measured size, and 3 of the 6 over 0.3 eV had the right sign. No barrier, binding, substitution energy or vacancy's energy was checked by itself.", "known_errors": "Sites differ, and one guest's barriers in one host scatter by a median 60% of their mean. A missed path leaves a barrier too high. Twice as many bowed paths from another seed moved 48 barriers by a mean of 0.000 eV (0.0% of their mean size). Going from the one k-point to the mesh moved 1309 barriers of voids and vacancies by a mean of 0.05 eV (5% of their mean size), and a 3×3×3 mesh then moved 16 voids' barriers by a mean of 0.02 eV (1% of their mean size). VASP's r²SCAN, on the same structures, differed from 23 barriers by a mean of 0.005 eV (0.5% of their mean size). The test of a top's order left 13 voids' barriers unchanged, 12 of them in metallic glasses. Three more, in trial cells of nitrides, gave no comparison, as the repeat found a lower start. No larger cell was tried.", "the_host": {"cells": "3 periodic cells with no surface, chosen from four or five for a low energy and no strong Bragg peak, though so small a cell can be partly ordered or demixed. Learned potentials quenched them from the melt (NEP89, under 1 GPa, at about 1 and 6 K/ps). The learned PET-MAD-S 1.6 annealed each briefly and kept whichever of 530 or more local disturbances, swaps of unlike atoms among them, lowered it, and r²SCAN relaxed it to about zero stress. Such a glass can still settle further, and a deposited film can be more porous, less pure or crystalline.", "atoms_in_a_cell": {"Cu": 50, "Zr": 50}, "in_r²SCAN_without_spin": {"density_g_cm3": 7.39, "one_cell's_rough_bulk_modulus_GPa": 120, "states_at_the_Fermi_level_per_eV_and_atom": 0.82}}, "over_the_hops": {"on_Cu_sites": {"substitution_energy_eV": {"count": 3, "mean": {"r²SCAN": 1.56, "PBEsol": 1.4, "RPBE": 1.34}, "r²SCAN's_range": [0.31, 2.54], "r²SCAN's_standard_error": 0.66, "methods'_agreement_beyond_0.05_eV": {"on_each_member's_sign": {"agree": 3, "disagree": 0}, "on_each_pair's_order": {"agree": 3, "disagree": 0}}}, "binding_to_the_vacancy_eV": {"count": 1, "mean": {"r²SCAN": -0.15, "PBEsol": -0.13, "RPBE": -0.35}, "methods'_agreement_beyond_0.05_eV": {"on_each_member's_sign": {"agree": 1, "disagree": 0}}}, "barrier_eV": null, "activation_over_the_host's_own_atom_eV": null}, "on_Zr_sites": {"substitution_energy_eV": {"count": 1, "mean": {"r²SCAN": 0.22, "PBEsol": 0.18, "RPBE": 0.13}, "methods'_agreement_beyond_0.05_eV": {"on_each_member's_sign": {"agree": 1, "disagree": 0}}}, "binding_to_the_vacancy_eV": null, "barrier_eV": null, "activation_over_the_host's_own_atom_eV": null}}, "hops": [{"hop": 1, "cell": 1, "between_sites_of": "Cu", "no_barrier": "From both sites the guest relaxed to within 1 Å of one place, so it makes no hop between them.", "left_the_site": "With no vacancy beside it, the guest slid 1.8 Å off the site.", "doubts": ["At the start, the guest lies over 1 Å from its place in the hop of the host's own atom."], "substitution_energy_eV": {"r²SCAN": 0.31, "PBEsol": 0.23, "RPBE": 0.06}, "binding_to_the_vacancy_eV": {"r²SCAN": -0.15, "PBEsol": -0.13, "RPBE": -0.35}, "barrier_of_the_host's_own_atom_eV": {"r²SCAN": 0.57, "PBEsol": 0.59, "RPBE": 0.5}, "vacancy's_formation_energy_with_no_guest_eV": {"r²SCAN": 0.63, "PBEsol": 0.57, "RPBE": 0.49}, "in_r²SCAN": {"with_no_vacancy": {"distance_from_the_site_Å": 1.8, "neighbours": {"Cu": {"count": 11, "shortest_Å": 2.72, "mean_Å": 3.18}, "Zr": {"count": 6, "shortest_Å": 2.99, "mean_Å": 3.28}}, "charge_e": 1.43, "volume_Å³": 16.1, "moment_μB": 0.0, "cell's_moment_μB": 0.7}, "at_the_start": {"neighbours": {"Cu": {"count": 7, "shortest_Å": 2.7, "mean_Å": 3.02}, "Zr": {"count": 8, "shortest_Å": 3.0, "mean_Å": 3.4}}, "charge_e": 1.29, "volume_Å³": 16.6, "moment_μB": 0.0, "cell's_moment_μB": 0.3}}}, {"hop": 2, "cell": 1, "between_sites_of": "Zr", "no_barrier": "The guest hardly rests at its start, as its path rises by under 0.05 eV, on the band or in the single points.", "no_binding": "The guest's places with and without the vacancy are 1.4 Å apart, so the difference between two sites might count as binding.", "substitution_energy_eV": {"r²SCAN": 0.22, "PBEsol": 0.18, "RPBE": 0.13}, "barrier_of_the_host's_own_atom_eV": {"r²SCAN": 0.26, "PBEsol": 0.25, "RPBE": 0.29}, "vacancy's_formation_energy_with_no_guest_eV": {"r²SCAN": 2.32, "PBEsol": 2.31, "RPBE": 2.01}, "in_r²SCAN": {"with_no_vacancy": {"distance_from_the_site_Å": 0.1, "neighbours": {"Cu": {"count": 7, "shortest_Å": 2.79, "mean_Å": 2.94}, "Zr": {"count": 8, "shortest_Å": 3.11, "mean_Å": 3.34}}, "charge_e": 1.42, "volume_Å³": 15.6, "moment_μB": 0.0}, "at_the_start": {"neighbours": {"Cu": {"count": 7, "shortest_Å": 2.8, "mean_Å": 3.1}, "Zr": {"count": 7, "shortest_Å": 3.09, "mean_Å": 3.53}}, "charge_e": 1.49, "volume_Å³": 17.6, "moment_μB": 0.0}}}, {"hop": 3, "cell": 2, "between_sites_of": "Cu", "no_barrier": "Beside this guest, a host atom (Zr) moved into the vacancy, so the guest doesn't make this hop.", "no_binding": "The vacancy didn't stay open beside this guest.", "substitution_energy_eV": {"r²SCAN": 1.84, "PBEsol": 1.62, "RPBE": 1.64}, "barrier_of_the_host's_own_atom_eV": {"PBEsol": 1.83}, "vacancy's_formation_energy_with_no_guest_eV": {"PBEsol": 1.41, "RPBE": 1.33}, "in_r²SCAN": {"with_no_vacancy": {"distance_from_the_site_Å": 0.2, "neighbours": {"Cu": {"count": 3, "shortest_Å": 2.68, "mean_Å": 3.0}, "Zr": {"count": 9, "shortest_Å": 2.87, "mean_Å": 3.09}}, "charge_e": 0.77, "volume_Å³": 17.7, "moment_μB": 0.0, "cell's_moment_μB": 0.3}, "at_the_start": {"neighbours": {"Cu": {"count": 4, "shortest_Å": 2.98, "mean_Å": 3.2}, "Zr": {"count": 10, "shortest_Å": 2.8, "mean_Å": 3.39}}, "charge_e": null, "moment_μB": 0.0, "cell's_moment_μB": 2.6, "atoms_near": "Zr -1.71 -0.08 -2.22; Zr 2.93 0.36 0.22; Cu -2.85 -0.85 0.19; Zr 0.17 -1.22 2.83; Cu -0.57 1.30 2.80; Zr -2.52 1.60 1.12; Cu 0.47 -3.10 0.87; Zr 1.65 -0.06 -2.86; Cu -1.87 2.61 -1.17; Zr -0.11 3.49 0.72; Zr 2.32 -2.49 -1.10"}}}, {"hop": 4, "cell": 3, "between_sites_of": "Cu", "no_barrier": "From both sites the guest relaxed to within 1 Å of one place, so it makes no hop between them.", "no_binding": "The guest's places with and without the vacancy are 1.6 Å apart, so the difference between two sites might count as binding.", "doubts": ["At the start, the guest lies over 1 Å from its place in the hop of the host's own atom."], "substitution_energy_eV": {"r²SCAN": 2.54, "PBEsol": 2.36, "RPBE": 2.32}, "barrier_of_the_host's_own_atom_eV": {"r²SCAN": 0.12, "PBEsol": 0.07, "RPBE": 0.08}, "in_r²SCAN": {"with_no_vacancy": {"distance_from_the_site_Å": 0.3, "neighbours": {"Cu": {"count": 5, "shortest_Å": 2.64, "mean_Å": 2.93}, "Zr": {"count": 7, "shortest_Å": 2.82, "mean_Å": 3.07}}, "charge_e": null, "moment_μB": 0.0, "cell's_moment_μB": 1.8}, "at_the_start": {"neighbours": {"Cu": {"count": 7, "shortest_Å": 2.76, "mean_Å": 3.17}, "Zr": {"count": 9, "shortest_Å": 3.02, "mean_Å": 3.34}}, "charge_e": null, "moment_μB": 0.0, "cell's_moment_μB": 1.7}}}], "run_times": ["r²SCAN relaxations and elastic bands in our DFT code, for a hop into a vacancy, 6 runs (99 atoms): 18 to 99 s each on one H100.", "searches for lower electronic states, and single points in r²SCAN, PBEsol and RPBE, in our DFT code, 6 runs (99 to 100 atoms): 63 to 304 s each on one H200.", "a search for paths on the learned potential PET-MAD-S 1.6, 4 runs (99 atoms): 91 to 829 s each on 4 vCPUs (AMD EPYC).", "searches for lower electronic states, and single points in r²SCAN, PBEsol and RPBE, in our DFT code, 9 runs (99 to 100 atoms): 48 to 260 s each on one H100.", "r²SCAN relaxations in our DFT code, of a guest on the host's site, 4 runs (100 atoms): 173 to 387 s each on 8 vCPUs (AMD EPYC 9755).", "r²SCAN relaxations and elastic bands in our DFT code, for a hop into a vacancy, 2 runs (99 atoms): 30 to 34 s each on one H200.", "r²SCAN relaxation of an element's crystal in our DFT code, 3 runs (1 to 2 atoms): 9 to 22 s each on 8 vCPUs (AMD EPYC).", "PBEsol relaxation of an element's crystal in our DFT code, 3 runs (1 to 2 atoms): 7 to 14 s each on 8 vCPUs (AMD EPYC).", "RPBE relaxation of an element's crystal in our DFT code, 3 runs (1 to 2 atoms): 8 to 13 s each on 8 vCPUs (AMD EPYC)."]}